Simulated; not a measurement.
{"formula": "La3AgSiSe7", "space_group": "P6_3", "property": "elastic stiffness", "method": {"name": "r²SCAN, from the stresses under strains of about 1% with the atoms relaxed, at 0 K", "program": "dft", "known_error": "In our tests of r²SCAN on semiconductors and insulators without moments, the bulk modulus was typically 6% from the measured one (167 crystals), and the shear modulus 4%, mostly too high (57)."}, "notes": ["The constants are the independent ones, in Voigt's notation, with x along a and y in the plane of a and b.", "The first three moduli are a polycrystal's, as Hill's means of Reuss's and Voigt's bounds, and they give the sound speeds and the Debye temperature. The hydrostatic bulk modulus is a single crystal's, in the limit of zero pressure. The minimum conductivity is Cahill's estimate of what vibrations alone would carry in the same solid fully disordered, at high temperature, and isn't the crystal's.", "An elastically stable crystal can still have unstable vibrations.", "The remaining notes are on the crystal's structure and ground state.", "r²SCAN puts Cu's and Ag's filled d levels too high, so such a compound's gap is typically 0.6 to 1.1 eV too narrow, and can close."], "caution": "The crystal's structure or ground state is in some doubt; see the notes after the results.", "structure": {"cell": {"a": 10.9, "c": 6.103}, "sites": [["Ag", "2a", 0, 0, 0], ["La", "6c", 0.1247, 0.3578, 0.4606], ["Si", "2b", "1/3", "2/3", 0.8696], ["Se", "2b", "1/3", "2/3", 0.2381], ["Se", "6c", 0.0916, 0.266, 0.9745], ["Se", "6c", 0.1125, 0.5884, 0.7249]], "relaxed_in": "r²SCAN", "starting_structure": "a measured one from the Crystallography Open Database"}, "values": {"bulk_modulus_GPa": 56.3, "shear_modulus_GPa": 28.9, "young_modulus_GPa": 74.0, "poisson_ratio": 0.28, "elastically_stable": true, "elastic_constants_GPa": {"C11": 93.6, "C12": 32.4, "C13": 39.5, "C33": 97.4, "C44": 28.1}, "density_g_per_cm3": 5.85, "hydrostatic_bulk_modulus_GPa": 56.2, "bulk_modulus_bounds_GPa": [56.2, 56.4], "shear_modulus_bounds_GPa": [28.8, 28.9], "universal_anisotropy_index": 0.02, "bulk_over_shear_modulus": 1.95, "young_moduli_along_x_y_z_GPa": [74.1, 74.1, 72.6], "linear_compressibilities_along_x_y_z_per_TPa": [6.33, 6.33, 5.14], "longitudinal_sound_speed_km_per_s": 4.03, "transverse_sound_speed_km_per_s": 2.22, "mean_sound_speed_km_per_s": 2.48, "debye_temperature_K": 248, "minimum_lattice_thermal_conductivity_W_per_m_K": 0.53}, "ground_state": {"method": "r²SCAN", "program": "dft", "energy_above_hull_meV_per_atom": 0, "magnetic_order": "none"}, "notes_on_the_results": {"notes": ["The remaining notes are on the crystal's structure and ground state.", "Its volume ends 8% larger than in the measured structure from which it began, which is beyond the usual error."]}, "run_times": {"this_property": ["r²SCAN relaxation in a fixed cell for the elastic constants, 5 runs (24 atoms, 45 k-points): from 53 s (4 steps) to 2.5 min (5 steps) on 16 vCPUs (AMD EPYC), summing to 7.6 min."]}}